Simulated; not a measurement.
{"formula": "CeMg", "space_group": "P4/mmm", "property": "orbital make-up of the electronic states", "method": {"name": "r²SCAN, with Löwdin's projections of the states", "program": "our DFT code", "known_error": "In our tests on 61 crystals, our DFT code and VASP agreed within 0.05 eV on a centre and 1 point on a share nine times in ten, but another choice of orbitals often changes a share by 10 to 60% of itself, and typically moves a centre by 0.1 eV, or by 0.3 for an early metal's d and 0.7 for a metal's p."}, "notes": ["Our DFT code projects the states on free atoms' orbitals, made orthogonal by Löwdin's method, and our own script averages over energy, so counts and shares are approximate.", "A shell's centre is the mean energy of the middle 80% of its filled states, over all its element's atoms, and its marks are the means around their 10% and 90% points. Its count includes its share of the bonds, so a formally empty shell has one too.", "Energies are from the Fermi level, and states are counted down to −12 eV, or −17 for Ce 5d. A shell may have gaps between its marks, so its centre is a mean and needn't be a level. Weight in a distant band can pull a mark far out, and the centre too.", "Densities of states are of both spins, and are converged to about 5%, except beside narrow peaks and in dips. Those at the Fermi level are averaged over about 0.1 eV, so beside a steep edge they take in its tail.", "The rest of the states lies in shells that aren't named, such as most elements' outer s, or in no orbital, as between the atoms. Most metals' empty p shells aren't projected on, so their neighbours' counts and shares take in part of that weight.", "The d shell of Ce is wide enough to take in part of the neighbours' states, so its weight in the filled states and at the Fermi level can be too high.", "These states are calculated without spin–orbit coupling, which would split Ce 4f.", "The remaining notes are on the crystal's structure and ground state.", "r²SCAN leaves the 4f electron of trivalent Ce at the Fermi level, which can make an insulator a metal. A partly filled 4f shell has several states in r²SCAN, and a calculation can end in one that is up to 0.1 eV per atom above the lowest.", "r²SCAN can give a metal moments that are too large, or that the real one lacks, and can choose the wrong order."], "caution": "The crystal's structure or ground state is in some doubt; see the notes after the results.", "structure": {"cell": {"a": 3.826, "c": 4.101}, "sites": [["Ce", "1a", 0, 0, 0], ["Mg", "1d", 0.5, 0.5, 0.5]], "relaxed_in": "r²SCAN", "starting_structure": "a calculated one from the Materials Project"}, "values": {"filled_shells": {"Ce 5d": {"electrons_per_atom": 2.7, "centre_eV": -1.12, "lower_mark_eV": -2.7, "upper_mark_eV": -0.2}, "Ce 4f": {"electrons_per_atom": 1.1, "centre_eV": -0.47, "lower_mark_eV": -0.9, "upper_mark_eV": -0.1}}, "states_at_the_fermi_level_per_eV_per_atom": 1.01, "mean_states_per_eV_per_atom_in_ranges_from_the_fermi_level": {"−1.5 to 0 eV": 1.27, "−0.3 to 0 eV": 1.41, "0 to 0.3 eV": 0.98, "0 to 1.5 eV": 3.34}, "shares_at_the_fermi_level_percent": {"Ce 5d": 49, "Ce 4f": 36, "the rest": 15}, "states_at_the_fermi_level_per_eV_per_atom_of_its_element": {"Ce 5d": 1.0, "Ce 4f": 0.72}}, "ground_state": {"method": "r²SCAN", "program": "our DFT code", "energy_above_hull_meV_per_atom": 44, "magnetic_order": "antiferromagnetic"}, "notes_on_the_results": {"notes": ["Within 1.5 eV of the Fermi level the density of states, per eV and atom and averaged over about 0.1 eV, is highest (7.62) at the upper end of that range. Within 1.5 eV of the Fermi level it is lowest (0.36) at the lower end of that range.", "The remaining notes are on the crystal's structure and ground state.", "The crystal's relaxation began in space group Pm-3m with 2 atoms in the primitive cell, and didn't keep that symmetry.", "Another structure of this formula, one from the Materials Project in space group C2/m, lies 7 meV per atom below the crystal."]}, "run_times": {"this_property": ["Our DFT code, r²SCAN single point with density of states (4 atoms, 405 k-points, 2,312-point k-mesh for the density of states, spin-polarised): 29 s on 4 vCPUs (AMD EPYC)."]}}